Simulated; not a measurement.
{"formula": "InAsF6", "space_group": "R-3", "property": "refractive index and optical absorption", "method": {"name": "r²SCAN by independent particles, moved to HSE06's gap, without excitons, local fields, phonons or spin–orbit coupling", "program": "dft", "known_error": "In our tests on 54 crystals with direct gaps over 1.2 eV, it missed the refractive index measured below the gap by 3% on average, while Abbe numbers were about a quarter too high, and absorption near the edge was often only half the measured."}, "notes": ["The onsets rest on HSE06's gap, which is too narrow in such halides, and leave out excitons, which lower a real edge and so take back part of that error. In our tests on five, that gap lay from 1.5 eV under the measured edge of absorption to 0.3 above it.", "Coordinates of k are in the reciprocal axes of the conventional cell.", "The remaining notes are on the crystal's structure and ground state.", "The gap of a halide in r²SCAN is typically 25 to 35% too narrow, by our tests."], "structure": {"cell": {"a": 7.447, "c": 7.561}, "sites": [["In", "3a", 0, 0, 0], ["As", "3b", 0, 0, 0.5], ["F", "18f", 0.0593, 0.2128, 0.6344]], "relaxed_in": "r²SCAN", "starting_structure": "a calculated one from the Materials Project"}, "values": {"refractive_index_at_long_wavelengths": 1.62, "electronic_permittivity": 2.63, "refractive_index_at_589_nm": 1.65, "refractive_index_at_589_nm_by_polarisation": {"across c": 1.65, "along c": 1.66}, "birefringence_at_long_wavelengths": 0.005, "birefringence_at_589_nm": 0.004, "abbe_number": 28, "onset_of_direct_absorption_at_1_per_μm_eV": 4.95, "onset_above_band_gap_eV": 0.17, "onset_of_direct_absorption_at_10_per_μm_eV": 4.99, "direct_absorption_at_589_nm_per_μm": 0, "efficiency_of_an_ideal_solar_cell_0.5_μm_thick_by_direct_absorption_percent": 0.0}, "ground_state": {"method": "r²SCAN", "program": "dft", "energy_above_hull_meV_per_atom": 279, "magnetic_order": "none"}, "notes_on_the_results": {"notes": ["Every transition is moved up by 0.78 eV, which makes the least direct gap 4.95 eV, as in HSE06. The band gap in HSE06 is 4.78 eV, and without phonons nothing is absorbed between the two.", "The transition across r²SCAN's least direct gap, at the zone-boundary point k = (0.5, 0, 0.5), is allowed: its Kane energy 2|p|²/m is 2.48 eV, as a mean over polarisations.", "Up to 12 eV, the mean ε₂, smoothed, has peaks of 3.5 at 5.4 eV, 4.7 at 7.0 eV and 0.83 at 11.3 eV."]}, "run_times": {"this_property": ["HSE06 single point with band energies (8 atoms, 54 k-points, bands at 3 k-points): 11 s on 16 vCPUs (AMD EPYC).", "r²SCAN single point with independent-particle optics, 2 runs (8 atoms, 160 k-points): 9 s (1 k-point for the optics, 15 empty bands) and 5.8 min (26 empty bands) on 4 vCPUs (AMD EPYC).", "Together these used 27 vCPU-minutes."]}}